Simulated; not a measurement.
{"material": "amorphous Nb₂O₅ on Si", "family": "amorphous insulators on silicon, germanium and other cubic channels", "design": {"channel": "Si", "host": "Nb", "guest": null, "share": 0.3, "nitrogen": 0}, "what": "one periodic stack of amorphous Nb₂O₅ and Si(001), with two interfaces", "formula": "Nb32O96Si88", "method": "A stack is periodic, with two abrupt interfaces on Si(001), and has no native oxide, interlayer, hydrogen or fixed charge. The insulator has just enough extra anions to take the electrons of the faces' cut bonds. The insulator was melted and quenched between the faces by the learned potential PET-MAD, with every mass set to 25 u, under restraints that keep the channel whole, its back bonds free of anions, the anions apart and the film unpolarised. Then r²SCAN relaxed it for up to about eight steps at one k-point, with the channel's inner planes held, and lined up the two sides by the potentials at their atoms. The insulator's edges are medians over 6 cells of the glass alone, which PET-MAD quenched and r²SCAN relaxed. They are from PBE0 with 1/ε∞ of exact exchange, in one snapshot of PET-MAD's zero-point and 300 K vibrations. The channel's edges are HSE06's at r²SCAN's lattice, with the valence edge raised as spin–orbit coupling raises r²SCAN's. The code is our DFT code, but for the channel's lattice and spin–orbit shift and the glass's ε∞, which are VASP's.", "check_against_measurements": {"summary": "This method failed its check, against internal photoemission from one group on 12 channels and photoemission from seven groups on silicon. Between channels, a change in the insulator's conduction edge over the channel's valence edge was 0.68 eV off (root mean square), where 0.5 was allowed and predicting no change gives 0.70. A change of insulator was 0.69 eV off for electrons, against 0.64, and 0.87 for holes, against 0.92. Without silica, both were about twice as far off as predicting no change. Against internal photoemission, the conduction edges of insulators other than silica lay 0.5 eV too low on silicon, on average, and 0.5 eV too high on germanium. Barriers for holes were 0.7 eV too high on average, and Al₂O₃'s and HfO₂'s on silicon 0.9 to 2.3 eV too high. Nine of the alloy channels weren't compared, SiGe among them. The channel's gap, which the barrier for electrons subtracts, is unchecked, as are the density, the permittivity and the bonds.", "properties": {}}, "caveats": ["The potential feels no long-range field, and it sets where the ions near the interface end up, and so the interface's dipole. Melting eight pairs again in r²SCAN moved their mean barriers by up to 0.7 eV, and the standard errors leave that out.", "A stack has a gap if r²SCAN gives it over 0.3 eV at its one k-point. The others are averaged in, and the mean is unsound if they are the majority.", "By our own rule, a cell is partly crystallised if its cations' strongest Bragg peak is over half a perfect crystal's. Glassy ones have 0.15 to 0.4 of it, and some lie between.", "The hybrid's gaps of these glasses can miss those of real films by about 2 eV either way. Silica's is 9.9 eV against a measured 8.9 (Afanas'ev and Stesmans, 2000)."], "this_stack": {"electron_barrier_ev": null, "hole_barrier_ev": null, "r2scan_gap_at_one_k_point_ev": 0.024}, "mean_of_all_stacks": {"electron_barrier_ev": null, "hole_barrier_ev": null, "percent_with_a_gap": 20.0}, "partly_crystallised": false, "strongest_bragg_peak_of_the_cations": 0.256, "mean_atom_of_the_channel_faces": {"bonds_to_insulator_anions": 2.062, "bonds_to_insulator_cations": 0.0, "bonds_along_the_face": 0.0, "share_with_under_four_bonds": 0.0}, "largest_force_left_ev_angstrom": 0.14, "quench_ps": 13.8, "structure_from_learned_potential": {"lattice_angstrom": [[10.88, 0.0, 0.0], [0.0, 10.88, 0.0], [0.0, 0.0, 38.363]], "sites_fractional": [["Si", 0.9941, 0.9727, 0.3543], ["Si", 0.287, 0.2688, 0.3569], ["Si", 0.0061, 0.5309, 0.3578], ["Si", 0.2178, 0.7329, 0.357], ["Si", 0.5128, 0.0307, 0.3537], ["Si", 0.728, 0.2219, 0.3497], ["Si", 0.4998, 0.4681, 0.3548], ["Si", 0.7665, 0.7891, 0.3571], ["Si", 0.1249, 0.3775, 0.3254], ["Si", 0.3764, 0.1327, 0.3161], ["Si", 0.1233, 0.8654, 0.3161], ["Si", 0.378, 0.6241, 0.3251], ["Si", 0.6251, 0.3663, 0.3147], ["Si", 0.8833, 0.1183, 0.3198], ["Si", 0.621, 0.8822, 0.3203], ["Si", 0.8677, 0.6339, 0.3207], ["Si", 0.0042, 0.2533, 0.286], ["Si", 0.2494, 0.9993, 0.2837], ["Si", 0.9946, 0.7464, 0.2823], ["Si", 0.2508, 0.5005, 0.2868], ["Si", 0.4986, 0.2492, 0.2803], ["Si", 0.7513, 0.0001, 0.2838], ["Si", 0.4981, 0.7486, 0.2862], ["Si", 0.7512, 0.5024, 0.284], ["Si", 0.125, 0.125, 0.2481], ["Si", 0.375, 0.375, 0.2481], ["Si", 0.125, 0.625, 0.2481], ["Si", 0.375, 0.875, 0.2481], ["Si", 0.625, 0.125, 0.2481], ["Si", 0.875, 0.375, 0.2481], ["Si", 0.625, 0.625, 0.2481], ["Si", 0.875, 0.875, 0.2481], ["Si", 0.0, 0.0, 0.2127], ["Si", 0.25, 0.25, 0.2127], ["Si", 0.0, 0.5, 0.2127], ["Si", 0.25, 0.75, 0.2127], ["Si", 0.5, 0.0, 0.2127], ["Si", 0.75, 0.25, 0.2127], ["Si", 0.5, 0.5, 0.2127], ["Si", 0.75, 0.75, 0.2127], ["Si", 0.125, 0.375, 0.1772], ["Si", 0.375, 0.125, 0.1772], ["Si", 0.125, 0.875, 0.1772], ["Si", 0.375, 0.625, 0.1772], ["Si", 0.625, 0.375, 0.1772], ["Si", 0.875, 0.125, 0.1772], ["Si", 0.625, 0.875, 0.1772], ["Si", 0.875, 0.625, 0.1772], ["Si", 0.0, 0.25, 0.1418], ["Si", 0.25, 0.0, 0.1418], ["Si", 0.0, 0.75, 0.1418], ["Si", 0.25, 0.5, 0.1418], ["Si", 0.5, 0.25, 0.1418], ["Si", 0.75, 0.0, 0.1418], ["Si", 0.5, 0.75, 0.1418], ["Si", 0.75, 0.5, 0.1418], ["Si", 0.125, 0.125, 0.1063], ["Si", 0.375, 0.375, 0.1063], ["Si", 0.125, 0.625, 0.1063], ["Si", 0.375, 0.875, 0.1063], ["Si", 0.625, 0.125, 0.1063], ["Si", 0.875, 0.375, 0.1063], ["Si", 0.625, 0.625, 0.1063], ["Si", 0.875, 0.875, 0.1063], ["Si", 0.9936, 0.0083, 0.0718], ["Si", 0.248, 0.2465, 0.0698], ["Si", 0.9971, 0.497, 0.0696], ["Si", 0.2477, 0.7528, 0.0714], ["Si", 0.4962, 0.0032, 0.0702], ["Si", 0.7476, 0.2526, 0.07], ["Si", 0.4938, 0.5058, 0.0722], ["Si", 0.7537, 0.745, 0.0709], ["Si", 0.1129, 0.363, 0.035], ["Si", 0.3689, 0.1192, 0.032], ["Si", 0.1187, 0.8792, 0.0389], ["Si", 0.3697, 0.6288, 0.0359], ["Si", 0.6131, 0.379, 0.0374], ["Si", 0.8748, 0.1327, 0.034], ["Si", 0.6271, 0.8762, 0.0385], ["Si", 0.8671, 0.612, 0.0323], ["Si", 0.0183, 0.2233, 0.9867], ["Si", 0.2192, 0.0082, 0.9982], ["Si", 0.9749, 0.7718, 0.0054], ["Si", 0.2554, 0.4825, 0.0039], ["Si", 0.4664, 0.2812, 0.0018], ["Si", 0.7657, 0.9797, 0.0019], ["Si", 0.5204, 0.7382, 0.0039], ["Si", 0.7051, 0.5147, 0.9972], ["O", 0.76, 0.5054, 0.6435], ["O", 0.825, 0.302, 0.8341], ["O", 0.0766, 0.322, 0.9569], ["O", 0.7245, 0.2294, 0.9123], ["O", 0.4254, 0.1015, 0.7695], ["O", 0.782, 0.2635, 0.5877], ["O", 0.4433, 0.6642, 0.8437], ["O", 0.2561, 0.1811, 0.3892], ["O", 0.538, 0.4266, 0.5949], ["O", 0.2858, 0.4241, 0.8373], ["O", 0.2907, 0.4472, 0.9142], ["O", 0.2454, 0.1873, 0.8958], ["Nb", 0.2255, 0.4559, 0.748], ["O", 0.2535, 0.8214, 0.3887], ["O", 0.6441, 0.4862, 0.8381], ["O", 0.0785, 0.0102, 0.3868], ["O", 0.8868, 0.7953, 0.8489], ["O", 0.183, 0.5392, 0.9701], ["Nb", 0.7446, 0.7495, 0.4451], ["O", 0.0477, 0.7512, 0.9688], ["O", 0.4767, 0.9198, 0.5433], ["Nb", 0.6158, 0.835, 0.5337], ["O", 0.6877, 0.7957, 0.5788], ["O", 0.8623, 0.5636, 0.7086], ["O", 0.974, 0.5374, 0.9182], ["O", 0.8844, 0.8145, 0.4516], ["O", 0.7058, 0.7549, 0.7193], ["Nb", 0.7098, 0.1249, 0.5604], ["Nb", 0.4851, 0.1074, 0.8143], ["Nb", 0.3241, 0.3296, 0.8803], ["O", 0.7558, 0.8936, 0.787], ["O", 0.915, 0.5012, 0.3916], ["O", 0.3619, 0.3838, 0.9912], ["O", 0.5192, 0.8011, 0.7769], ["Nb", 0.6374, 0.2792, 0.4863], ["Nb", 0.4036, 0.8449, 0.9266], ["O", 0.736, 0.4974, 0.567], ["Nb", 0.2556, 0.0012, 0.4022], ["O", 0.5365, 0.6648, 0.5412], ["O", 0.7195, 0.749, 0.6508], ["Nb", 0.9231, 0.6497, 0.879], ["O", 0.0474, 0.2998, 0.8132], ["O", 0.1192, 0.0891, 0.8366], ["O", 0.5653, 0.5014, 0.907], ["O", 0.7631, 0.5768, 0.4456], ["Nb", 0.703, 0.3709, 0.8083], ["O", 0.7065, 0.7588, 0.3953], ["O", 0.9449, 0.1575, 0.8886], ["Nb", 0.7685, 0.9121, 0.8413], ["O", 0.1054, 0.3842, 0.8797], ["Nb", 0.7268, 0.6164, 0.683], ["O", 0.1158, 0.6277, 0.3688], ["O", 0.6059, 0.495, 0.3863], ["O", 0.661, 0.2753, 0.6489], ["Nb", 0.7552, 0.4507, 0.4092], ["O", 0.6113, 0.2193, 0.8161], ["Nb", 0.9625, 0.1701, 0.842], ["O", 0.7249, 0.0176, 0.9621], ["Nb", 0.5095, 0.4996, 0.7452], ["O", 0.6441, 0.7927, 0.4855], ["O", 0.3568, 0.5685, 0.7615], ["Nb", 0.8342, 0.0781, 0.9259], ["O", 0.2743, 0.0417, 0.5776], ["O", 0.2677, 0.7534, 0.9203], ["O", 0.4845, 0.2954, 0.8933], ["Nb", 0.9404, 0.5308, 0.754], ["O", 0.3633, 0.3946, 0.718], ["O", 0.5442, 0.1527, 0.5618], ["Nb", 0.1031, 0.8529, 0.9314], ["Nb", 0.4808, 0.8148, 0.8231], ["O", 0.2432, 0.9357, 0.9611], ["Nb", 0.5908, 0.6224, 0.8749], ["O", 0.7188, 0.3414, 0.4461], ["O", 0.8611, 0.0525, 0.8236], ["O", 0.713, 0.4347, 0.9611], ["O", 0.5274, 0.7563, 0.9025], ["O", 0.8811, 0.881, 0.3657], ["Nb", 0.58, 0.5071, 0.5514], ["O", 0.652, 0.7597, 0.8366], ["O", 0.4866, 0.8875, 0.6142], ["O", 0.2589, 0.0019, 0.4462], ["O", 0.9612, 0.9558, 0.9332], ["Nb", 0.6544, 0.877, 0.622], ["O", 0.5814, 0.9724, 0.8327], ["O", 0.7602, 0.9798, 0.8862], ["O", 0.6141, 0.632, 0.9889], ["O", 0.7536, 0.2154, 0.5182], ["O", 0.4696, 0.8243, 0.9726], ["O", 0.7572, 0.6436, 0.8912], ["Nb", 0.2554, 0.044, 0.8653], ["O", 0.5057, 0.1865, 0.7055], ["O", 0.5828, 0.5415, 0.7001], ["O", 0.6253, 0.1249, 0.3647], ["O", 0.8692, 0.6716, 0.771], ["O", 0.7785, 0.3055, 0.3816], ["Nb", 0.1171, 0.4544, 0.9302], ["O", 0.5352, 0.1683, 0.4748], ["Nb", 0.4266, 0.0287, 0.5846], ["O", 0.554, 0.411, 0.5116], ["O", 0.2526, 0.1304, 0.7089], ["O", 0.7243, 0.0241, 0.6028], ["O", 0.366, 0.1836, 0.8403], ["O", 0.7238, 0.9761, 0.5342], ["Nb", 0.1116, 0.4362, 0.8323], ["O", 0.1536, 0.9536, 0.8918], ["O", 0.1206, 0.1153, 0.988], ["O", 0.2363, 0.3009, 0.7661], ["Nb", 0.3551, 0.2103, 0.7332], ["O", 0.0511, 0.7439, 0.8963], ["O", 0.4325, 0.9922, 0.3869], ["Nb", 0.5637, 0.14, 0.6625], ["O", 0.9749, 0.5484, 0.8435], ["O", 0.4453, 0.1279, 0.6285], ["Nb", 0.6997, 0.3882, 0.6122], ["O", 0.6374, 0.9889, 0.6657], ["O", 0.906, 0.1816, 0.9606], ["Nb", 0.6129, 0.3375, 0.9281], ["O", 0.5606, 0.3598, 0.7662], ["O", 0.3954, 0.9825, 0.8985], ["O", 0.3525, 0.9395, 0.8291], ["O", 0.392, 0.373, 0.3683], ["O", 0.0846, 0.4863, 0.7217], ["O", 0.6255, 0.5861, 0.7718], ["O", 0.0994, 0.5253, 0.7849], ["Nb", 0.7004, 0.7532, 0.7667], ["O", 0.5339, 0.2507, 0.9645], ["O", 0.8646, 0.8682, 0.9969], ["O", 0.8339, 0.416, 0.7719]]}, "structure_after_r2scan": {"lattice_angstrom": [[10.88, 0.0, 0.0], [0.0, 10.88, 0.0], [0.0, 0.0, 38.363]], "sites_fractional": [["Si", 0.9959, 0.9728, 0.353], ["Si", 0.2877, 0.2686, 0.3569], ["Si", 0.0109, 0.5325, 0.3564], ["Si", 0.2214, 0.7335, 0.3563], ["Si", 0.5132, 0.0311, 0.3539], ["Si", 0.7275, 0.2197, 0.3474], ["Si", 0.5029, 0.4645, 0.3549], ["Si", 0.7719, 0.7871, 0.354], ["Si", 0.1268, 0.3767, 0.3253], ["Si", 0.3761, 0.1318, 0.3163], ["Si", 0.1261, 0.865, 0.3155], ["Si", 0.3815, 0.6233, 0.3254], ["Si", 0.6248, 0.3661, 0.3136], ["Si", 0.8847, 0.1177, 0.3187], ["Si", 0.6209, 0.882, 0.32], ["Si", 0.8711, 0.6322, 0.3193], ["Si", 0.005, 0.2539, 0.2856], ["Si", 0.2501, 0.9997, 0.2834], ["Si", 0.9965, 0.7475, 0.2818], ["Si", 0.2523, 0.5008, 0.287], ["Si", 0.4973, 0.248, 0.2802], ["Si", 0.751, 0.9998, 0.2836], ["Si", 0.4986, 0.7484, 0.2859], ["Si", 0.7516, 0.5019, 0.2834], ["Si", 0.125, 0.125, 0.2481], ["Si", 0.375, 0.375, 0.2481], ["Si", 0.125, 0.625, 0.2481], ["Si", 0.375, 0.875, 0.2481], ["Si", 0.625, 0.125, 0.2481], ["Si", 0.875, 0.375, 0.2481], ["Si", 0.625, 0.625, 0.2481], ["Si", 0.875, 0.875, 0.2481], ["Si", 0.0, 0.0, 0.2127], ["Si", 0.25, 0.25, 0.2127], ["Si", 0.0, 0.5, 0.2127], ["Si", 0.25, 0.75, 0.2127], ["Si", 0.5, 0.0, 0.2127], ["Si", 0.75, 0.25, 0.2127], ["Si", 0.5, 0.5, 0.2127], ["Si", 0.75, 0.75, 0.2127], ["Si", 0.125, 0.375, 0.1772], ["Si", 0.375, 0.125, 0.1772], ["Si", 0.125, 0.875, 0.1772], ["Si", 0.375, 0.625, 0.1772], ["Si", 0.625, 0.375, 0.1772], ["Si", 0.875, 0.125, 0.1772], ["Si", 0.625, 0.875, 0.1772], ["Si", 0.875, 0.625, 0.1772], ["Si", 0.0, 0.25, 0.1418], ["Si", 0.25, 0.0, 0.1418], ["Si", 0.0, 0.75, 0.1418], ["Si", 0.25, 0.5, 0.1418], ["Si", 0.5, 0.25, 0.1418], ["Si", 0.75, 0.0, 0.1418], ["Si", 0.5, 0.75, 0.1418], ["Si", 0.75, 0.5, 0.1418], ["Si", 0.125, 0.125, 0.1063], ["Si", 0.375, 0.375, 0.1063], ["Si", 0.125, 0.625, 0.1063], ["Si", 0.375, 0.875, 0.1063], ["Si", 0.625, 0.125, 0.1063], ["Si", 0.875, 0.375, 0.1063], ["Si", 0.625, 0.625, 0.1063], ["Si", 0.875, 0.875, 0.1063], ["Si", 0.9952, 0.0069, 0.0718], ["Si", 0.2498, 0.246, 0.0699], ["Si", 0.9986, 0.4969, 0.0697], ["Si", 0.25, 0.7511, 0.0719], ["Si", 0.4999, 0.0011, 0.0704], ["Si", 0.7514, 0.2492, 0.0702], ["Si", 0.4964, 0.5041, 0.0724], ["Si", 0.7551, 0.7453, 0.0707], ["Si", 0.1194, 0.3682, 0.0346], ["Si", 0.3759, 0.1201, 0.0325], ["Si", 0.1249, 0.8799, 0.0395], ["Si", 0.3751, 0.6308, 0.0363], ["Si", 0.6203, 0.3786, 0.0381], ["Si", 0.8815, 0.1342, 0.0333], ["Si", 0.6329, 0.8791, 0.0375], ["Si", 0.872, 0.6138, 0.032], ["Si", 0.0288, 0.229, 0.9912], ["Si", 0.2262, 0.0108, 0.9998], ["Si", 0.9824, 0.7742, 0.0062], ["Si", 0.2666, 0.4829, 0.005], ["Si", 0.4751, 0.2818, 0.0029], ["Si", 0.7765, 0.9806, 0.0016], ["Si", 0.5265, 0.7375, 0.005], ["Si", 0.7097, 0.5157, 0.9984], ["O", 0.8018, 0.5147, 0.6387], ["O", 0.8545, 0.3105, 0.8269], ["O", 0.1008, 0.3161, 0.9573], ["O", 0.7431, 0.23, 0.9125], ["O", 0.4601, 0.1092, 0.7689], ["O", 0.8247, 0.271, 0.5897], ["O", 0.4747, 0.6614, 0.8386], ["O", 0.2561, 0.1833, 0.3897], ["O", 0.5734, 0.4464, 0.5887], ["O", 0.3259, 0.4103, 0.8386], ["O", 0.3163, 0.4244, 0.9164], ["O", 0.263, 0.1629, 0.8947], ["Nb", 0.278, 0.4675, 0.7457], ["O", 0.255, 0.8228, 0.388], ["O", 0.6852, 0.5035, 0.8325], ["O", 0.0782, 0.0123, 0.3857], ["O", 0.9051, 0.7849, 0.8451], ["O", 0.1986, 0.5379, 0.9696], ["Nb", 0.7659, 0.7402, 0.4401], ["O", 0.062, 0.7559, 0.9701], ["O", 0.5163, 0.9281, 0.5397], ["Nb", 0.656, 0.8462, 0.5277], ["O", 0.7329, 0.8006, 0.5724], ["O", 0.9173, 0.5736, 0.7035], ["O", 0.005, 0.5249, 0.9135], ["O", 0.916, 0.7816, 0.443], ["O", 0.7541, 0.7682, 0.7148], ["Nb", 0.7706, 0.125, 0.5604], ["Nb", 0.5217, 0.1248, 0.8136], ["Nb", 0.3445, 0.3078, 0.8812], ["O", 0.7918, 0.883, 0.7872], ["O", 0.9209, 0.5024, 0.3905], ["O", 0.3714, 0.3836, 0.9916], ["O", 0.5661, 0.7954, 0.7758], ["Nb", 0.6875, 0.2719, 0.4863], ["Nb", 0.4127, 0.8232, 0.9265], ["O", 0.777, 0.4993, 0.5606], ["Nb", 0.2547, 0.0021, 0.4017], ["O", 0.5837, 0.6715, 0.5332], ["O", 0.7924, 0.7652, 0.6457], ["Nb", 0.9451, 0.6426, 0.8784], ["O", 0.0813, 0.3038, 0.8109], ["O", 0.1409, 0.0864, 0.8354], ["O", 0.5872, 0.4794, 0.9002], ["O", 0.759, 0.5691, 0.4448], ["Nb", 0.7395, 0.3913, 0.8014], ["O", 0.7136, 0.7495, 0.3921], ["O", 0.9618, 0.1694, 0.8863], ["Nb", 0.7981, 0.913, 0.842], ["O", 0.1389, 0.369, 0.8773], ["Nb", 0.7859, 0.6294, 0.6785], ["O", 0.1184, 0.6294, 0.3682], ["O", 0.6086, 0.4878, 0.3864], ["O", 0.6635, 0.3009, 0.643], ["Nb", 0.7646, 0.445, 0.4071], ["O", 0.625, 0.2558, 0.8151], ["Nb", 0.9892, 0.177, 0.8402], ["O", 0.7456, 0.0219, 0.9607], ["Nb", 0.5616, 0.4995, 0.7372], ["O", 0.6808, 0.8115, 0.4801], ["O", 0.4142, 0.5753, 0.7562], ["Nb", 0.8575, 0.0916, 0.9272], ["O", 0.3112, 0.9939, 0.5808], ["O", 0.2675, 0.7433, 0.9221], ["O", 0.5004, 0.2705, 0.896], ["Nb", 0.996, 0.5402, 0.7505], ["O", 0.4152, 0.3948, 0.715], ["O", 0.6072, 0.1373, 0.5686], ["Nb", 0.1165, 0.8609, 0.934], ["Nb", 0.5122, 0.8174, 0.8207], ["O", 0.252, 0.941, 0.9617], ["Nb", 0.6106, 0.6147, 0.8725], ["O", 0.7552, 0.3294, 0.4441], ["O", 0.886, 0.0583, 0.8234], ["O", 0.7193, 0.4376, 0.9614], ["O", 0.5298, 0.7204, 0.9053], ["O", 0.8827, 0.8814, 0.3643], ["Nb", 0.6204, 0.5136, 0.545], ["O", 0.6645, 0.7803, 0.8464], ["O", 0.5515, 0.8868, 0.6111], ["O", 0.2525, 0.0002, 0.4459], ["O", 0.9966, 0.9828, 0.9362], ["Nb", 0.7279, 0.8846, 0.6157], ["O", 0.6132, 0.9858, 0.8275], ["O", 0.7979, 0.9794, 0.8864], ["O", 0.6172, 0.6306, 0.9889], ["O", 0.8067, 0.2255, 0.5198], ["O", 0.4748, 0.8207, 0.9726], ["O", 0.7782, 0.6274, 0.8883], ["Nb", 0.2733, 0.0233, 0.8631], ["O", 0.5418, 0.1755, 0.7025], ["O", 0.6365, 0.5552, 0.695], ["O", 0.6258, 0.1262, 0.3644], ["O", 0.9208, 0.6793, 0.7659], ["O", 0.7841, 0.3059, 0.378], ["Nb", 0.1447, 0.4442, 0.9308], ["O", 0.5944, 0.1486, 0.479], ["Nb", 0.4655, 0.0107, 0.5846], ["O", 0.5931, 0.4023, 0.5084], ["O", 0.2864, 0.1384, 0.7079], ["O", 0.8267, 0.0111, 0.596], ["O", 0.3911, 0.1671, 0.841], ["O", 0.7619, 0.9852, 0.5297], ["Nb", 0.1532, 0.4341, 0.8317], ["O", 0.1704, 0.924, 0.8866], ["O", 0.1267, 0.1156, 0.9899], ["O", 0.2859, 0.3114, 0.764], ["Nb", 0.3966, 0.2126, 0.731], ["O", 0.0181, 0.7603, 0.9034], ["O", 0.4337, 0.9949, 0.3874], ["Nb", 0.5928, 0.1527, 0.6571], ["O", 0.0378, 0.5629, 0.8429], ["O", 0.4658, 0.1201, 0.6271], ["Nb", 0.737, 0.403, 0.6071], ["O", 0.6922, 0.0181, 0.6533], ["O", 0.9195, 0.1981, 0.9611], ["Nb", 0.6278, 0.3329, 0.9293], ["O", 0.626, 0.36, 0.757], ["O", 0.4112, 0.9565, 0.8969], ["O", 0.3744, 0.9244, 0.827], ["O", 0.3941, 0.3709, 0.3683], ["O", 0.1437, 0.5004, 0.7175], ["O", 0.6817, 0.5813, 0.7672], ["O", 0.1512, 0.524, 0.7817], ["Nb", 0.7451, 0.7516, 0.762], ["O", 0.5461, 0.2502, 0.9659], ["O", 0.8735, 0.8683, 0.9949], ["O", 0.8878, 0.4281, 0.7669]]}, "definitions": "The barrier for holes is the channel's valence edge less the insulator's, and that for electrons is the insulator's conduction edge less the channel's. By our own rule, the glass's valence edge passes over one filled level for every 20 anions, which in oxides usually puts it 0.2 to 0.7 eV under the highest, and with nitrogen can put it further. Its conduction edge passes over up to as many empty levels that are spread over fewer than ten atoms.", "notes_on_the_results": {"why_null": "Most of this design's stacks have no gap, so charge can cross their interfaces and pin the line-up. The mean barriers are left null, as are those of each stack with no gap."}, "run_times": ["r²SCAN and HSE06 on the channel's crystal in our DFT code (8 atoms): 26 s on 16 vCPUs (Intel Xeon).", "melt, quench and vibrations of the glass with PET-MAD, 6 runs (98 atoms): 1,696 to 1,790 s each on 4 vCPUs (Intel Xeon).", "r²SCAN relaxation of the glass in our DFT code, 6 runs (98 atoms): 217 to 749 s each on 16 vCPUs (AMD EPYC, Intel Xeon).", "levels of the glass in our DFT code, once with HSE06 and twice with dielectric-dependent PBE0, 6 runs (98 atoms): 242 to 459 s each on 16 vCPUs (AMD EPYC).", "melt and quench of the insulator on the channel with PET-MAD, 10 runs (216 atoms): 587 to 1,181 s each on 16 vCPUs (AMD EPYC, Intel Xeon).", "r²SCAN relaxation of the stack in our DFT code, 10 runs (216 atoms): 174 to 783 s each on 16 vCPUs (AMD EPYC, Intel Xeon)."]}